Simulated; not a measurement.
{"formula": "V2Co3Ru", "space_group": "Cmmm", "property": "Mössbauer parameters", "of": {"nucleus": "99Ru"}, "method": {"name": "r²SCAN", "program": "dft", "known_error": "In our tests its isomer shifts missed 11 measured ones by 0.06 mm/s on average, of a range of 1.9."}, "notes": ["The parameters are for atoms at rest. Velocities are for the γ ray of 89.4 keV. The coupling is eQVzz, for the excited level's tabulated quadrupole moment Q of +231 mb (Stone, IAEA, INDC(NDS)-0833, 2021).", "The hyperfine field rests on the calculated magnetic order, leaves out its orbital and dipolar parts, which can be as large, and isn't given as a value. In our tests on two oxides, with parallel spins, it was 0.9 and 2.9 times the measured one.", "The isomer shift is against Ru metal, from the density at the nucleus by a straight line that is fitted to the measured shifts of 11 sites. Four of those are complex ions, which we calculated in salts of our own choice. We haven't compared this nucleus's calculated couplings with measured ones.", "The gradients are those of the magnetic state, whose order, uneven filling of the orbitals or slight distortion can give a site a gradient or an asymmetry that the structure's symmetry forbids.", "The remaining notes are on the crystal's structure and ground state.", "r²SCAN puts the magnetic metals Cr, Fe and Co too low in energy beside many of their compounds, so one that has been made can seem unstable, most of all where that element is among its competing phases.", "r²SCAN can give a metal moments that are too large, or that the real one lacks, and can choose the wrong order."], "caution": "Some of these results are doubtful; see the notes after them.", "structure": {"cell": {"a": 3.649, "b": 11.065, "c": 3.531}, "sites": [["V", "4i", 0, 0.3374, 0], ["Co", "2c", 0.5, 0, 0.5], ["Co", "4j", 0, 0.167, 0.5], ["Ru", "2a", 0, 0, 0]], "relaxed_in": "r²SCAN", "starting_structure": "a calculated one from the Alexandria database"}, "values": {"sites": {"Ru": {"isomer_shift_mm_per_s": 0.14, "quadrupole_coupling_mm_per_s": 0.07, "Vzz_1e21_V_per_m2": 0.88, "asymmetry": 0.57, "Vzz_axis": "along b", "contact_hyperfine_field_T": null}}}, "ground_state": {"method": "r²SCAN", "program": "dft", "energy_above_hull_meV_per_atom": 107, "magnetic_order": "antiferromagnetic"}, "notes_on_the_results": {"notes": ["At Ru, a coarser mesh of k-points changes the quadrupole coupling by 0.01 mm/s.", "At Ru the calculation gives a contact hyperfine field of zero.", "By Löwdin's projections, Ru's d orbitals hold 7.42 electrons, and dxy + dx²−y² − (dxz + dyz)/2 − dz² is +0.01, with z along the axis of Vzz. These counts move charge from anions to cations, so they compare only between sites with like neighbours, and to about 0.03 electron. A positive imbalance makes Vzz more positive, but uneven p orbitals, which aren't counted, often outweigh it."]}, "run_times": {"this_property": ["r²SCAN single point with electric field gradients, 2 runs (12 atoms, spin-polarised): 33 s (768 k-points) and 53 s (1,296 k-points) on 16 vCPUs (AMD EPYC).", "r²SCAN single point (12 atoms, 768 k-points, spin-polarised): 43 s on 16 vCPUs (AMD EPYC).", "Together these used 34 vCPU-minutes."]}}